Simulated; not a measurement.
{"film": "amorphous In–Ga oxide (In:Ga = 1:2)", "defect": "an oxygen vacancy", "method": "Plane-wave PAW DFT in VASP 6.6.1, with the potentials In_d, Ga_d_GW, Zn, O and H, at 450 eV, in a periodic amorphous cell of about 72 metal atoms, made self-consistent at the one k-point (¼, ¼, ¼). Each run begins with a rough one in PBEsol, which in a charged cell gives a BRMIX warning, as it starts from neutral atoms. Every run is a single point at a structure that r²SCAN relaxed in our DFT code, in a cell that a learned potential had quenched. A defect's structure is a minimum from a search about one site. It needn't be the lowest there, nor its charge the stable one. The cell has one defect for about 100 O, and a uniform background cancels any charge. Its O are matched to the perfect film's by the least movement, which also names any vacant site, and a distance from the defect is from the nearest of that site and its H. r²SCAN and LAK are meta-GGAs, and HSE06 is a screened hybrid. A shift is a core electron's binding energy, as XPS sees it, less its element's mean in the perfect cell. An initial-state shift has no hole, and is that of the depth of r²SCAN's 1s level, for the metals too. A shift with the hole comes from the cost in total energy of taking an electron from one atom's O 1s, In 3d, Ga 2p or Zn 2p shell and out of the cell, while the valence electrons relax, without spin, and the atoms and the other core electrons are held. That cost less the 1s level's depth is set against its mean over eight O, or two atoms of that metal, drawn at random from the perfect cell, and the difference is added to the initial-state shift. A defect's cell is aligned with the perfect one on the levels of the half of the atoms that lie furthest from the defect. The atoms described are any hydroxyl's O, the nearest metal to any H on metal and, where electrons are trapped, the nearby metal or pair of metals whose spheres gain most s electrons in r²SCAN. Beside an H, those must also match the metals that hold the electrons in our DFT code. If that leaves no O or no metal, the most changed one is added, which is that within 4 Å whose 1s level the defect moves most, up or down. In, Ga and Zn count as bonded to O within 2.65, 2.35 and 2.5 Å, and to H within 2.45, 2.2 and 2.25, and H to O within 1.3.", "film's_making": "The film is modelled by 8 cubic, periodic and stoichiometric cells of 180 atoms, with no surface and no hydrogen of their own. A learned potential cooled each from a melt, at 10 K/ps from 1,900 to 700 K, at no pressure. r²SCAN relaxed the cells to zero pressure, though a cube keeps a shear stress of about 1 GPa, and aged them: it put a vacancy (neutral, and +2) or a proton at each O, or a hydride beside each metal atom, relaxed, undid that and relaxed again, and kept any form that was over 0.04 eV lower with no O–O or metal–metal bond. A wider search can still find lower ones. A sputtered or ALD film isn't made so, and its structure may differ.", "known_errors": "An initial-state shift can have the wrong sign beside a defect: in our first 450 or so defects, r²SCAN's hole added 0.4 to 1.0 eV at a hydroxyl, and took 0.3 to 1.0 eV from a metal with trapped electrons, 0.2 ± 0.1 from a hydride's metal and 0.1 ± 0.2 from an O beside a vacancy. Beside a charged defect that was alone, with no free carriers, the shifts would be roughly 0.2 eV higher for each positive charge and lower for each negative one, which can be 100% of them, and that isn't added. The few drawn atoms leave the zero of the shifts with a hole unsure by about 0.04 eV, or 8% of a shift of 0.5 eV. In five defects' cells, a cutoff of 600 eV or four k-points moved r²SCAN's shifts by at most 0.01 eV, or 2% of their mean size. Between gases, such shifts were within about 5% of those of PySCF with all electrons, though each metal had only two or three gases. No larger cell was tried, and no second code has repeated a film.", "lab_check": "Against hydroxyls' measured O 1s shifts in eight crystalline hydroxides and oxyhydroxides, r²SCAN's were 14% (0.16 eV) off on average, mostly too small, which passes our bar of 25%. LAK's and HSE06's were 12% off. In amorphous InGaZnO₄, ZnGa₂O₄ and ZnAl₂O₄, seven separations of O 1s from a metal's line, less the same in that metal's own oxide, were 92% (0.23 eV) off in r²SCAN, which misses that bar, though the sources themselves scatter by 0.1 to 0.3 eV. The shifts of metal–metal bonds in GaSe and InSe had the right sign and were 33% too small, but are too few for a test. No shift at a vacancy or a hydride was checked.", "series": "XPS shifts: oxygen vacancies in amorphous In–Ga oxide (In:Ga = 1:2)", "cell": {"name": "cell 1, site 135, from a later search", "atoms_with_no_defect": "In24 Ga48 O108", "side_Å": 13.02, "film's_density_g/cm³": 5.82}, "charge": "+2", "metals_about_the_vacant_site_in_the_perfect_film": "InGa2", "atoms_within_4_Å_of_the_defect_or_described_below,_by_their_numbers_in_this_cell,_xyz_in_Å": "the vacant site: 0.00 0.00 0.00; O 142: 0.29 0.59 1.69; Ga 51: 0.72 0.43 -1.90; O 123: -0.83 -0.58 -1.83; In 18: 1.77 -0.72 0.97; Ga 41: -1.46 1.01 1.35; O 152: 2.05 0.58 -0.68; Ga 64: -0.82 -2.29 -0.96; O 134: 0.59 -2.61 0.25; O 101: -2.84 0.40 0.31; O 92: -2.01 -2.29 0.52; O 93: -1.12 2.76 1.10; O 104: 0.69 -1.63 2.84; Ga 43: -0.11 -0.08 3.43; O 116: 0.73 1.98 -2.87; O 121: 3.06 -1.97 -0.38; O 73: -1.89 0.40 3.11; O 158: 1.89 -0.55 -3.12; O 96: 0.68 -2.89 -2.29; Ga 67: -3.56 -1.32 0.69; In 7: -0.53 -3.30 1.98; In 16: -2.62 0.08 -2.93; O 172: 3.11 -0.07 2.46", "atoms": [{"line": "O 1s of atom 134", "is": "the most changed O within 4 Å", "neighbours_(and_how_many_O_each_metal_has)": "Ga at 1.88 Å (5 O), Ga at 2.01 Å (6 O), In at 2.17 Å (6 O), In at 2.34 Å (6 O)", "from_the_defect_Å": 2.69, "in_the_perfect_film": "Ga at 1.85 Å (5 O), Ga at 1.91 Å (6 O), In at 2.07 Å (6 O)", "moved_from_there_Å": 0.4, "initial-state_shift_in_r²SCAN_eV": 0.34, "of_which_the_change_from_the_perfect_film_eV": 0.88, "shift_with_the_hole_eV": {"r²SCAN": 0.26, "LAK": 0.26, "HSE06": 0.27}}, {"line": "Ga 2p of atom 43", "is": "the most changed metal within 4 Å", "neighbours": "O at 1.81, 1.84, 1.86 and 1.90 Å; nearest metal Ga at 2.70 Å", "from_the_defect_Å": 3.43, "in_the_perfect_film": "O at 1.81, 1.85, 1.86 and 1.88 Å; nearest metal Ga at 2.89 Å", "moved_from_there_Å": 0.35, "initial-state_shift_in_r²SCAN_eV": 0.38, "of_which_the_change_from_the_perfect_film_eV": 0.35, "shift_with_the_hole_eV": {"r²SCAN": 0.41, "LAK": 0.41, "HSE06": 0.43}}], "other_atoms_within_4_Å": {"columns": "the atom (and its neighbours), its distance from the defect in Å, its initial-state shift in r²SCAN, and the change in that from the perfect film, in eV", "rows": ["O 142 (InGa2, was In2Ga2) 1.82 0.04 0.32", "Ga 51 (4 O, was 5 O) 2.08 0.48 0.11", "O 123 (InGa2, was InGa3) 2.09 1.08 0.50", "In 18 (6 O) 2.15 0.20 0.14", "Ga 41 (4 O) 2.23 0.29 0.04", "O 152 (In2Ga, was In3Ga) 2.24 0.12 0.27", "Ga 64 (5 O) 2.62 0.44 0.15", "O 101 (Ga3) 2.88 0.84 0.23", "O 92 (InGa2) 3.09 0.04 -0.05", "O 93 (InGa2) 3.17 0.01 0.12", "O 104 (In2Ga2) 3.35 0.29 -0.13", "O 116 (In2Ga2) 3.56 0.43 0.21", "O 121 (In2Ga2) 3.65 0.20 0.08", "O 73 (Ga3) 3.66 0.47 0.00", "O 158 (In2Ga2) 3.69 0.56 0.30", "O 96 (InGa3) 3.75 0.31 0.39", "Ga 67 (4 O) 3.86 0.04 -0.06", "In 7 (6 O) 3.88 -0.17 0.02", "In 16 (5 O) 3.93 0.49 0.17", "O 172 (In2Ga) 3.97 -0.10 0.34"]}, "initial-state_shifts_in_r²SCAN_of_the_cell's_107_O": {"mean_change_from_the_perfect_film_of_the_14_within_4_Å_eV": 0.25, "greatest_eV": {"here": 1.08, "at_the_same_sites_in_the_perfect_film": 0.63}, "number_over_+0.8_eV": {"here": 3, "at_the_same_sites_in_the_perfect_film": 0}}, "rough_addition_to_the_shifts_beside_the_defect_if_it_were_alone,_with_no_background_or_free_carriers,_as_a_point_charge_in_the_film's_calculated_static_permittivity_eV": 0.4, "mean_seconds_for_one_hole_on_16_vCPUs,_with_the_last_two_starting_from_r²SCAN's_orbitals": {"the start in PBEsol": 295, "r²SCAN": 391, "LAK": 490, "HSE06": 2569}, "run_times": ["r²SCAN ground state, with core levels and field gradients, in VASP, 2 runs (179 to 180 atoms): 471 to 533 s each on 16 vCPUs (AMD EPYC, Intel Xeon).", "single points with a core hole in r²SCAN, then LAK, then HSE06, in VASP, 2 runs (179 atoms): 3,746 to 3,747 s each on 16 vCPUs (Intel Xeon).", "LAK ground state, with core levels and field gradients, in VASP (179 atoms): 932 s on 16 vCPUs (AMD EPYC).", "HSE06 ground state, with core levels and field gradients, in VASP (179 atoms): 3,181 s on 16 vCPUs (Intel Xeon)."]}